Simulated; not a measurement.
{"formula": "GeSb2Te4", "space_group": "R3m", "property": "point defect", "of": {"defect": "Ga on Ge's site"}, "method": {"name": "HSE06 supercell at one k-point, with the atoms held where r²SCAN+rVV10 left them after a search in PBEsol, and corrected for its size", "program": "VASP 6.6.1, with our DFT code for the band gap and the permittivities, our DFT code for the step to the valence-band top, and pydefect 0.10.1 for the correction", "known_error": "Twenty donors' levels were 0.13 eV from measured ones on average, but the eight deeper than 0.1 eV were 0.3 off and the worst 1.2. Any check of this hybrid's levels against measurement, here or in the notes, used r²SCAN's step from the supercell's highest filled level to the valence-band top. None was repeated with the hybrid's own step, which is used here. That step is calculated in our DFT code, and is taken to be the same in VASP. At its one k-point the perfect supercell has relaxed to a structure that differs by 0.06 Å (root mean square) from the crystal's own cell. The band edges are that cell's, and the supercell's may differ, so the levels' places in the gap are less sure."}, "notes": ["Charges from +1 to −1 were calculated, in a supercell of 49 atoms whose images lie 11.2 Å apart. There, at one mean-value k-point, away from Γ, VASP relaxed nine defect structures with PBEsol, and then, with r²SCAN+rVV10, the best at each charge that the defect held. A relaxation stops, often at its first step in the second functional, once it is predicted to gain under 4 meV more in the first or 8 meV in the second, and that gain is counted. One that runs out of steps may have up to 50 meV left. The size correction (after Kumagai and Oba) uses a static permittivity of 23 to 141 by axis, from our DFT code's perturbation theory with r²SCAN. That functional gives this crystal a direct gap of only 0.33 eV, so the permittivity is a rough one, from a coarse k-mesh that avoids the points of high symmetry.", "Only the nearest neighbours are listed, so longer bonds may be left out.", "The remaining notes are on the crystal's structure and ground state.", "Without spin–orbit coupling, a narrow gap in r²SCAN+rVV10 of a compound of Sb, Te, Hg or Tl can be too wide as well as too narrow.", "With spin–orbit coupling a gap in r²SCAN+rVV10 is usually too narrow, so it needn't be nearer the real one than the gap without."], "caution": "Some of these results are doubtful; see the notes after them.", "values": {"host_band_gap_eV": 0.4, "stable_charges": [1, -1], "further_charges_may_be_stable": true, "transition_levels": [{"charges": "+1/-1", "above_valence_band_eV": 0.08, "below_conduction_band_eV": 0.32}]}, "structure": {"cell": {"a": 4.223, "c": 42.779}, "sites": [["Ge", "3a", 0, 0, 0], ["Sb", "3a", 0, 0, 0.2422], ["Sb", "3a", 0, 0, 0.4816], ["Te", "3a", 0, 0, 0.1081], ["Te", "3a", 0, 0, 0.3663], ["Te", "3a", 0, 0, 0.6164], ["Te", "3a", 0, 0, 0.8624]], "relaxed_in": "r²SCAN+rVV10", "starting_structure": "a calculated one from the Materials Project"}, "ground_state": {"method": "r²SCAN+rVV10", "program": "our DFT code", "energy_above_hull_meV_per_atom": 17, "magnetic_order": "none"}, "notes_on_the_results": {"notes": ["VASP then ran HSE06 on three of the defect's structures and on the perfect cell, with the atoms held. Those are the states that were stable in r²SCAN or might become so, and the hybrid hasn't tested any other charge. The valence-band top is the perfect cell's highest level, moved by HSE06's own step from its k-point to the true top, and the gap of 0.4 eV is HSE06's by our DFT code. Spin–orbit coupling is left out, and may narrow that gap by up to a few tenths of an eV. The step from the perfect cell's highest filled level to the valence-band top is 0.42 eV, by two HSE06 runs in our DFT code on r²SCAN+rVV10's structures: the perfect supercell at its one k-point, and the crystal's own cell on a k-mesh. Having only one k-point shifts that level, usually downwards through the exact exchange, and counting the step from it cancels that error.", "As the Fermi level rises through the gap, the defect's charge goes from +1 to −1. (+1/−1) lies 0.08 eV above the valence-band top and 0.32 eV below the conduction-band bottom. It takes more than one electron at once, but there the charge 0 lies 0.06 eV higher, so near that a negative U isn't shown.", "Counting from the valence-band top, the study from r²SCAN+rVV10's energies, in the same gap, has (+1/−1) at 0.04 eV.", "At a charge of −1, it has 6 Te at 2.85 to 3.34 Å, where Ge had 6 Te at 2.82 to 3.25 Å. At a charge of +1, it has 3 Te at 2.64 Å, where Ge had 6 Te at 2.82 to 3.25 Å (of which 3 Te are now 3.49 to 3.79 Å away), and lies 0.6 Å off the site.", "The level (+1/−1) lies so near the valence-band top that the charge +1 may not be stable.", "The remaining notes are on the crystal's structure and ground state.", "The crystal's relaxation moved far from the starting structure.", "Another structure of this formula, one from Alexandria in space group R-3m, lies 9 meV per atom below the crystal."]}, "run_times": {"this_property": ["Our DFT code, r²SCAN single point, 2 runs (7 atoms): 5 s (49 k-points) and 11 s (196 k-points) on 4 vCPUs (AMD EPYC).", "Our DFT code, r²SCAN single point with band energies, 7 runs (7 atoms): from 9 s (100 k-points, bands at 4 k-points) to 18 s (121 k-points, bands at 88 k-points) on 4 vCPUs (AMD EPYC), summing to 84 s.", "Our DFT code, HSE06 single point with band energies, 2 runs (7 atoms, 100 k-points): 30 min (bands at 3 k-points) and 34 min (bands at 5 k-points) on 16 vCPUs (AMD EPYC).", "Our DFT code, r²SCAN DFPT permittivity and Born charges with their ground state (7 atoms, 49 k-points): 7.0 min on 4 vCPUs (AMD EPYC).", "Our DFT code, r²SCAN DFPT Γ-point phonons with their ground state (7 atoms, 49 k-points): 7.3 min on 16 vCPUs (AMD EPYC).", "pydefect, finite-size charge corrections, 10 runs: 2 to 3 s each on 4 vCPUs (AMD EPYC), summing to 27 s.", "Our DFT code, HSE06 single point of the perfect supercell for the step to the valence-band top (49 atoms, 1 k-point): 34 s on 16 vCPUs (Intel Xeon).", "Our DFT code, HSE06 single point with band edges for the step to the valence-band top (7 atoms, 98 k-points): 51 s on 16 vCPUs (Intel Xeon).", "Its runs, timed or not, include those on the perfect crystal, and the semilocal search for the defect's structures."]}}